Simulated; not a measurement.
{"formula": "Mn3PS8", "space_group": "R-3m", "property": "relaxed structure and formation energy", "method": {"name": "r²SCAN+rVV10", "program": "dft", "known_error": "On layered crystals in our tests, it missed measured formation enthalpies by 0.08 eV per atom and volumes by 1.9% on average. Its competing phases and elements may have used any of our builds. Put on one zero, their energies agreed within 0.13 meV per atom in nine of ten, but about one magnetic run in fifty ended in another state."}, "notes": ["A learned potential took the relaxation's first steps, and DFT finished it. No distortion of lower symmetry was looked for, except any that an order of spins or orbitals brings, so the crystal may be unstable against one.", "The hull is built from a list of measured and predicted phases of these elements, in the same method. Most of those were relaxed by a learned potential and then loosely by DFT, which in a few left the potential's cell as it was.", "In our tests the cohesive energies of 22 transition metals missed by 0.4 eV per atom on average, and a compound carries its elements' errors in proportion.", "A label such as S1 counts that element's sites, in the structure's order.", "Our list of phases has no other structure of this formula, so none was compared.", "Its gap is called direct or indirect in the zone of the magnetic cell, which is twice as large as the crystal's primitive cell and folds its bands.", "Without a U, the gap in r²SCAN+rVV10 of a compound with moments on an open d shell can be several times too narrow.", "r²SCAN+rVV10 can choose the wrong magnetic order, or give one to a crystal that really has none."], "structure": {"cell": {"a": 6.658, "c": 17.195}, "sites": [["Mn", "9d", 0.5, 0, 0.5], ["P", "3b", 0, 0, 0.5], ["S", "6c", 0, 0, 0.2434], ["S", "18h", 0.1642, 0.8358, 0.5744]], "relaxed_in": "r²SCAN+rVV10", "before_relaxation": {"source": "a calculated one from the Alexandria database", "space_group": "R-3m", "cell": {"a": 6.677, "c": 19.405}, "sites": [["Mn", "9d", 0.5, 0, 0.5], ["P", "3b", 0, 0, 0.5], ["S", "6c", 0, 0, 0.2349], ["S", "18h", 0.1639, 0.8361, 0.5658]]}}, "values": {"formation_energy_eV_per_atom": -0.651, "energy_above_hull_meV_per_atom": 29, "cohesive_energy_eV_per_atom": 3.86, "band_gap_eV": 0.41, "gap_is_direct": false, "least_direct_gap_eV": 0.44, "density_g_per_cm3": 3.41, "volume_Å3_per_atom": 18.34, "magnetic_order": "antiferromagnetic", "kind_of_order_is_decided_in_this_method": true, "net_moment_μB_per_formula_unit": 0.0, "dimensions_of_bonding": 2, "is_polar": false, "nearest_neighbours_Å": {"P–S": 2.29, "Mn–S": 2.32}, "neighbours": {"Mn": "6 S (4 at 2.32 and 2 at 2.33 Å) [MnS₆ octahedron, angles 87 to 93°]", "P": "6 S at 2.29 Å", "S1": "3 Mn at 2.33 Å", "S2": "1 P at 2.29 Å and 2 Mn at 2.32 Å"}, "shortest_distances_of_other_pairs_Å": {"Mn–Mn": 3.33}, "lowest_mixture_of_other_formulas": [{"formula": "MnS2", "space_group": "P-3m1", "share_of_atoms": 0.5, "formation_energy_eV_per_atom": -0.8, "structure_is_by_analogy": true}, {"formula": "MnPS3", "space_group": "C2/m", "share_of_atoms": 0.417, "formation_energy_eV_per_atom": -0.671, "structure_is_from": "the Materials Project"}, {"formula": "S", "share_of_atoms": 0.083}], "energy_above_that_mixture_meV_per_atom": 29}, "notes_on_the_results": {"notes": ["Through its 6 S, Mn shares edges with 4 Mn and 2 P. Through its 6 S, P shares edges with 6 Mn.", "The strongest bonds, judged by their lengths, form layers, and the shortest contact between those is S–S at 3.66 Å.", "The formation energy is relative to antiferromagnetic δ-Mn (lower in r²SCAN+rVV10 than its usual form), black P (measured enthalpies usually start from red P or else from white P, which lies higher) and orthorhombic S₈."]}, "run_times": {"relaxation_and_ground_state": ["The learned potential PET-OMat, first guess at the structure, which DFT may not use (12 atoms): 12 s on 4 vCPUs (AMD EPYC).", "r²SCAN+rVV10 single point, 5 runs (12 atoms): from 7 s (50 k-points, spin-polarised) to 14 s (128 k-points, spin-polarised, light settings) on 4 vCPUs (AMD EPYC), summing to 48 s.", "r²SCAN+rVV10 single point, 13 runs (spin-polarised): from 6 s (12 atoms, 200 k-points, light settings) to 21 s (24 atoms, 100 k-points, light settings) on 16 vCPUs (AMD EPYC), summing to 2.3 min.", "r²SCAN+rVV10 relaxation, 4 runs (spin-polarised): from 7 s (12 atoms, 108 k-points, 2 steps) to 18 s (24 atoms, 108 k-points, 5 steps) on 16 vCPUs (AMD EPYC), summing to 47 s.", "r²SCAN+rVV10 single point with band energies, 4 runs (24 atoms, 108 k-points, spin-polarised): from 12 s (bands at 15 k-points) to 22 s (bands at 36 k-points) on 16 vCPUs (AMD EPYC), summing to 64 s.", "Together these used 70 vCPU-minutes."]}}